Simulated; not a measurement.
{"formula": "Sr2CuO2ICl", "space_group": "I4mm", "property": "effective masses", "method": {"name": "r²SCAN+rVV10 without spin–orbit coupling or phonons, as the bare bands' conductivity masses, averaged over each edge's carriers at 300 K", "program": "The DFT code and BoltzTraP2 26.3.1", "known_error": "We have no test on magnets, whose masses depend strongly on the functional."}, "notes": ["A carrier's mass is the harmonic mean over directions.", "The distance to the next band is the least at one k-point, among the states within 0.1 eV of the edge.", "The moments are held in their order, which a real crystal may have lost at 300 K. Another order, even of nearly the same energy, can halve or double a heavy mass.", "Values are capped at 50 mₑ. A heavier mass is only rough, and the interpolation's noise can make it far too light.", "The remaining notes are on the crystal's structure and ground state.", "Without a U, the gap in r²SCAN+rVV10 of a compound with moments on an open d shell can be several times too narrow.", "r²SCAN+rVV10 can choose the wrong magnetic order, or give one to a crystal that really has none."], "caution": "Some of these results are doubtful; see the notes after them.", "structure": {"cell": {"a": 3.978, "c": 17.81}, "sites": [["Sr", "2a", 0, 0, 0], ["Sr", "2a", 0, 0, 0.1869], ["Cu", "2a", 0, 0, 0.5909], ["O", "4b", 0, 0.5, 0.0906], ["I", "2a", 0, 0, 0.3984], ["Cl", "2a", 0, 0, 0.7479]], "relaxed_in": "r²SCAN+rVV10", "starting_structure": "a calculated one from the Open Quantum Materials Database"}, "values": {"electron_mass_mₑ": 1.1, "electron_masses_by_direction_mₑ": {"in the ab plane": 0.75, "along c": "over 50"}, "electron_density_of_states_mass_mₑ": 2.3, "effective_density_of_conduction_states_at_300_K_per_cm3": 8.8e+19, "distance_to_the_next_conduction_band_of_its_spin_eV": 3.71, "hole_mass_mₑ": 0.6, "hole_masses_by_direction_mₑ": {"in the ab plane": 0.4, "along c": "over 50"}, "hole_density_of_states_mass_mₑ": 2.3, "effective_density_of_valence_states_at_300_K_per_cm3": 8.7e+19, "distance_to_the_next_valence_band_of_its_spin_eV": 0.61}, "ground_state": {"method": "r²SCAN+rVV10", "program": "dft", "energy_above_hull_meV_per_atom": 9, "magnetic_order": "antiferromagnetic"}, "notes_on_the_results": {"notes": ["Electrons: 0.75 mₑ in the ab plane and 360 along c, with a harmonic mean of 1.12. Their density-of-states mass, with all bands and valleys, is 2.31 mₑ. At the edge's own wavevector, the next band of its spin lies 3.94 eV higher. Among the states within 0.1 eV of the edge, that vertical distance falls to about 3.71 eV.", "Holes: 0.40 mₑ in the ab plane and 1100 along c, with a harmonic mean of 0.60. Their density-of-states mass, with all bands and valleys, is 2.30 mₑ. At the edge's own wavevector, the next band of its spin lies 1.01 eV lower. Among the states within 0.1 eV of the edge, that vertical distance falls to about 0.61 eV.", "HSE06 puts a band edge in another valley, so the masses may differ from these.", "The gap of these bands, 0.57 eV, is well under HSE06's, 2.68, but HSE06 can overstate the gaps of such compounds, so either may be the nearer.", "The magnetic cell is twice as large as the crystal's primitive cell. That folds the bands, so the next band can be the same one, brought from another wavevector."]}, "run_times": {"this_property": ["r²SCAN+rVV10 single point with band energies, 7 runs (14 atoms, 189 k-points, spin-polarised): from 20 s (bands at 1 k-point) to 65 s (bands at 320 k-points) on 16 vCPUs, summing to 5.8 min.", "BoltzTraP2, band interpolation and Boltzmann transport (14 atoms, 4 bands, 680 irreducible k-points): 21 s on 4 vCPUs (AMD EPYC).", "Together these used 94 vCPU-minutes."]}}